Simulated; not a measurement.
{"formula": "Ba2LaInO5", "space_group": "Cmc2_1", "property": "elastic stiffness", "method": {"name": "r²SCAN, from the stresses under strains of about 1% with the atoms relaxed, at 0 K", "program": "dft", "known_error": "In our tests of r²SCAN on semiconductors and insulators without moments, the bulk modulus was typically 6% from the measured one (167 crystals), and the shear modulus 4%, mostly too high (57)."}, "notes": ["The constants are the independent ones, in Voigt's notation, with x along a and y in the plane of a and b.", "The first three moduli are a polycrystal's, as Hill's means of Reuss's and Voigt's bounds, and they give the sound speeds and the Debye temperature. The hydrostatic bulk modulus is a single crystal's, in the limit of zero pressure. The minimum conductivity is Cahill's estimate of what vibrations alone would carry in the same solid fully disordered, at high temperature, and isn't the crystal's.", "An elastically stable crystal can still have unstable vibrations.", "The remaining notes are on the crystal's structure and ground state.", "The gap in r²SCAN is typically 20 to 30% too narrow, by our tests."], "values": {"bulk_modulus_GPa": 82.8, "shear_modulus_GPa": 35.1, "young_modulus_GPa": 92.3, "poisson_ratio": 0.31, "elastically_stable": true, "elastic_constants_GPa": {"C11": 169, "C12": 77.3, "C13": 44.8, "C22": 163, "C23": 76.2, "C33": 85.0, "C44": 42.7, "C55": 28.3, "C66": 43.5}, "density_g_per_cm3": 6.39, "hydrostatic_bulk_modulus_GPa": 75.2, "bulk_modulus_bounds_GPa": [75.2, 90.4], "shear_modulus_bounds_GPa": [32.8, 37.5], "universal_anisotropy_index": 0.91, "bulk_over_shear_modulus": 2.36, "young_moduli_along_x_y_z_GPa": [131, 85.3, 48.8], "linear_compressibilities_along_x_y_z_per_TPa": [3.31, -0.2, 10.2], "longitudinal_sound_speed_km_per_s": 4.5, "transverse_sound_speed_km_per_s": 2.34, "mean_sound_speed_km_per_s": 2.62, "debye_temperature_K": 300, "minimum_lattice_thermal_conductivity_W_per_m_K": 0.76}, "structure": {"cell": {"a": 3.704, "b": 14.863, "c": 11.48}, "sites": [["Ba", "4a", 0, 0.1029, 0], ["Ba", "4a", 0, 0.1366, 0.3992], ["La", "4a", 0, 0.2174, 0.6815], ["In", "4a", 0, 0.4775, 0.2341], ["O", "4a", 0, 0.0491, 0.6519], ["O", "4a", 0, 0.2786, 0.043], ["O", "4a", 0, 0.3267, 0.3053], ["O", "4a", 0, 0.3774, 0.6946], ["O", "4a", 0, 0.4903, 0.91]], "relaxed_in": "r²SCAN", "starting_structure": "a calculated one from the Alexandria database"}, "ground_state": {"method": "r²SCAN", "program": "dft", "energy_above_hull_meV_per_atom": 53, "magnetic_order": "none"}, "run_times": {"this_property": ["r²SCAN relaxation in a fixed cell for the elastic constants, 7 runs (18 atoms, 80 k-points): from 15 s (3 steps) to 38 s (6 steps) on 16 vCPUs (AMD EPYC), summing to 3.5 min."]}}